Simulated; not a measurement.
{"step": "Zn(Me-amd)(C2H5)* → Zn(Me-amd)* + C2H5*", "abbreviations": {"Me-amd": "N,N'-dimethylacetamidinate, C4H9N2"}, "face": "Ru(0001)", "about": "Part of a network of reactions for the thermal atomic layer deposition of Ru on itself. The slab was cut from the crystal at rev-vdW-DF2's lattice (a = 2.711, c = 4.276 Å), and is 6.4 Å thick, with its lowest 50% of atoms held. In rev-vdW-DF2's tests of this slab with Cl, CO and an adatom, a finer k-mesh than the energies' moved an energy of adsorption by up to 0.01 eV (0.5%), a wider cell (where the site was the same) by 0.01 eV (0.6%), and more held layers by 0.07 eV (3.3%), where the percentages are of those energies' mean size.", "method": "Plane-wave PAW DFT in our DFT code. rev-vdW-DF2 made the structures and vibrations, from starts that learned potentials proposed, and r²SCAN+rVV10, optB88-vdW and RPBE are single points on those structures. optB88-vdW is close kin to rev-vdW-DF2, so their agreement shows little, and RPBE has no dispersion, so it binds large fragments too weakly. A star marks what is adsorbed. Each fragment is alone in its cell on a clean face, where a film that grows is crowded and rough. Energies are electronic, with no zero-point energy unless they say so. The slab is Ru64, with its lowest 32 atoms held, in a cell of 1.02 nm² by 25 Å, with a dipole correction. Its k-mesh is 2×2 shifted for structures and 3×3 shifted for energies, which are extrapolated from a Gaussian smearing of 0.2 eV. Each energy had a search for lower electronic states. rev-vdW-DF2's also tested for a magnet, and the other methods have spin only where it found one. Wavenumbers are with the slab held still, so by the reduced mass the stretch of a bond to one of its atoms is too low, by up to about half where that atom is much the lighter. Reactants and products are each at their lowest found, and apart, from runs that aren't among those timed here. Free molecules and solids were relaxed in rev-vdW-DF2 too, in cells and meshes of their own, and each method has one cutoff for them and the slab. Atoms count as bonded within 1.22 times the sum of their covalent radii plus 0.1 Å, and hollows of different stacking aren't told apart.", "search": "The learned potential PET-MAD began 18 scans and 40 guesses with the bonds half made, and refined the lowest, which it also tried at 24 other places. Another learned potential climbed from 32 copies of the lowest tops. DFT tried 2 of the lowest paths, and a lower one may exist. Moves between sites and conformers are taken to be faster than the step. One calculator jumped between all these structures, which is the likely cause of any warning on its trajectory's energy.", "known_errors": ["Against 15 barriers of small molecules on Ru, Rh, Ir and NiAl, derived from measurements (three are those of functionals that match molecular beams, one of them RPBE), the mean absolute error was 0.41 eV (46% of the mean size) in rev-vdW-DF2, 0.50 (55%) in r²SCAN+rVV10, 0.35 (39%) in optB88-vdW and 0.16 (18%) in RPBE. On average rev-vdW-DF2 put the 7 from the gas 0.56 eV (77%) too low, the 5 splittings on the surface 0.29 eV (31%) too low and the 3 recombinations 0.28 eV (22%) too high. In rev-vdW-DF2, 29 differences between them of over 0.2 eV (0.87 on average) were 58% off, and 86% had the right sign. So rev-vdW-DF2 missed our pass mark (0.2 eV and 25%, with differences under 50% off and 85% right in sign). RPBE met it. Trends between faces are barely tested. No measured case had a halogen, a precursor or a large ligand, or was on Mo or a silicide.", "In all 26 whole reactions that were checked against tabulated enthalpies (of metal halides, carbonyls and RuO₄), all four methods put the way from the gaseous precursor to the film too far uphill, by a mean 1.6 to 1.9 eV a molecule (47% to 57% of the mean size). Their spread doesn't show this error, and how it's shared among the steps is unknown.", "A random 162 steps were searched again on PET-MAD alone, about three times as hard and from another seed. In rev-vdW-DF2 its top was over 0.1 eV lower (about 14% of a typical barrier) in 24, and that much higher in 11. Only 10 of the lower ones were converged saddles that lead to the products, and those were at most 0.5 eV lower.", "As a test of the program alone, VASP made r²SCAN+rVV10 single points on the same structures for 1099 steps of smaller fragments without spin. Its barriers differed from our DFT code's by a mean 0.004 eV (0.6% of their mean size), and by at most 0.03."], "outcome": "On the lowest proposed path DFT found no saddle, and its start relaxed straight to the products. The top is no stationary point: DFT relaxed it with its reacting coordinates held where PET-MAD's path was highest, and with springs on any other bond within the adsorbate that was about to part.", "top_above_the_free_molecule_eV": {"rev-vdW-DF2": -2.9, "r²SCAN+rVV10": -3.43, "optB88-vdW": -2.86, "RPBE": -0.27, "range": "3.16 eV, 134% of their mean size (0.57 eV without RPBE)", "signs": "agree"}, "rates": {"about": "By transition-state theory, at kT/h over the highest in free energy of the top and the two sides, with no tunnelling, diffusion or count of equivalent paths. Where two fragments meet, a constant is per site, and is to be multiplied by both coverages. The adsorbate's atoms vibrate harmonically on a rigid slab, with imaginary modes and those under 50 cm⁻¹ raised to that, which understates the entropy of what is loosely bound.", "°C": [200, 300, 400], "backward": {"rev-vdW-DF2_zero_point_change_to_the_top_eV": 0.0, "rev-vdW-DF2_prefactor_over_the_top_at_300_°C_per_s": "2.0e+12", "log10_rate_constant_per_s": {"rev-vdW-DF2": [5.9, 7.0, 7.8], "r²SCAN+rVV10": [6.7, 7.7, 8.4], "optB88-vdW": [6.6, 7.6, 8.3], "RPBE": [4.7, 6.0, 7.0], "range": [2.0, 1.7, 1.4], "range_without_RPBE": [0.8, 0.7, 0.6]}}}, "in_rev-vdW-DF2": {"apart": {"Zn(Me-amd)*": "Zn to 3 Ru; N to 1 Ru (×2)", "C2H5*": "C to 3 Ru; H to 1 Ru (×2)"}, "along_the_path": {"top": {"eV_against_the_top_on_the_structures_mesh": 0.0, "parting_Zn1–C2_Å": 2.44, "bonded": "Zn to 3 Ru; C to 1 Ru; N to 1 Ru (×2)"}, "after": {"eV_against_the_top_on_the_structures_mesh": -0.2, "parting_Zn1–C2_Å": 3.03, "bonded": "Zn to 3 Ru; C to 2 Ru; H to 1 Ru; N to 1 Ru (×2)"}}, "at_the_top": {"bonds_to_the_slab_Å": {"Zn1–Ru(s)": [2.44, 2.56, 2.78], "C2–Ru(s)": [2.24], "N13–Ru(s)": [2.21], "N19–Ru(s)": [2.12]}, "own_bonds_Å": {"Zn1–C2": 2.44, "C2–C5": 1.53, "Zn1–N13": 2.17, "C9–N13": 1.47, "N13–C14": 1.38, "C14–C15": 1.51, "C14–N19": 1.32, "N19–C20": 1.47}, "bader_charge_e": -0.34, "bader_charges_e": {"Zn1": 0.46, "C2": -0.25, "C5": 0.01, "C9": 0.3, "N13": -1.09, "C14": 0.96, "C15": 0.01, "N19": -1.1, "C20": 0.31}, "work_function_eV": {"clean": 5.3, "with_it": 3.51}, "d_band_centre_of_the_bonded_atoms_when_clean_eV": -1.46, "largest_move_of_a_slab_atom_Å": 0.13, "wavenumbers_cm-1": "107i 50 71 93 99 109 110 130 134 157 192 210 220 224 236 244 274 289 339 369 373 441 515 519 552 605 795 845 936 945 981 995 1013 1070 1077 1091 1111 1122 1132 1162 1302 1335 1350 1361 1366 1379 1389 1399 1414 1418 1426 1436 1437 1459 1497 2633 2681 2743 2870 2879 2894 2937 2938 2942 2968 2969 2975 3014 3068", "structure_Å": "Zn1 0.00 0.00 2.00; C2 0.60 2.35 2.18; H3 1.47 3.07 2.13; H4 1.01 1.66 2.96; C5 -0.60 3.08 2.78; H6 -0.92 3.96 2.16; H7 -1.48 2.43 2.89; H8 -0.36 3.53 3.77; C9 2.90 -0.33 2.94; H10 3.90 -0.79 2.79; H11 2.95 0.67 2.49; H12 2.71 -0.22 4.02; N13 1.85 -1.11 2.26; C14 1.53 -2.33 2.80; C15 2.11 -2.70 4.14; H16 3.18 -2.47 4.16; H17 2.00 -3.77 4.34; H18 1.63 -2.14 4.96; N19 0.70 -3.14 2.16; C20 0.12 -4.26 2.91; H21 -0.82 -4.55 2.41; H22 0.78 -5.14 2.91; H23 -0.13 -3.97 3.94; Ru(s) 1.79 -0.85 0.06; Ru(s) 0.40 1.63 0.08; Ru(s) -1.07 -0.86 -0.02; Ru(s) 0.40 -3.17 0.06"}}, "notes": ["Zn(Me-amd)(C2H5)* has no energy, as it relaxed to Zn(C2H5)* + Me-amd*.", "No barrier was sought between the gas and its adsorbed state."], "run_times": ["a search for a fragment's poses with the learned potential PET-MAD (87 atoms): 1,510 s on 16 vCPUs (Intel Xeon).", "a search for a step's saddles with the learned potential PET-MAD (87 atoms): 1,991 s on 16 vCPUs (Intel Xeon).", "rev-vdW-DF2 search for a saddle and its ends in our DFT code, with the learned potential PET-MAD choosing the steps, 2 runs (87 atoms): 455 to 1,002 s each on 16 vCPUs (AMD EPYC).", "rev-vdW-DF2 relaxation of a slab in our DFT code (64 atoms): 29 s on 16 vCPUs (AMD EPYC).", "rev-vdW-DF2 single point on a slab in our DFT code, with a search for lower electronic states, 3 runs (64 to 87 atoms): 18 to 411 s each on 16 vCPUs (AMD EPYC).", "r²SCAN+rVV10 single point on a slab in our DFT code, with a search for lower electronic states, 2 runs (64 to 87 atoms): 115 to 261 s each on 16 vCPUs (AMD EPYC, Intel Xeon).", "optB88-vdW single point on a slab in our DFT code, with a search for lower electronic states, 2 runs (64 to 87 atoms): 35 to 64 s each on 16 vCPUs (AMD EPYC).", "RPBE single point on a slab in our DFT code, with a search for lower electronic states, 2 runs (64 to 87 atoms): 31 to 62 s each on 16 vCPUs (AMD EPYC).", "searches for saddles and their ends with a learned potential, and not DFT (87 atoms): 13 s on one shared H100.", "rev-vdW-DF2 force constants of an adsorbate by finite differences in our DFT code, 4 runs (87 atoms): 540 to 1,742 s each on 16 vCPUs (AMD EPYC, Intel Xeon)."]}